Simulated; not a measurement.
{"formula": "Ca3Er2UN6", "space_group": "C2/m", "property": "electric field gradients and quadrupole couplings", "method": {"name": "r²SCAN", "program": "our DFT code", "known_error": "In our tests on 74 crystals, 83 quadrupole couplings of various elements lay typically 10% from the measured ones, and within 25% four times in five, though small ones can be far off."}, "notes": ["The gradients are for atoms at rest. Vzz is the tensor's principal value of largest size. A coupling is the size of eQVzz/h, for the isotope's tabulated quadrupole moment Q (Stone, IAEA, INDC(NDS)-0833, 2021). A site's number counts its element's sites in the structure's order. The gradients are calculated with harder PAW data than usual, which can change the gradients at elements other than U by about a tenth.", "Spin–orbit coupling is left out, which can move the gradients at and beside U. In our tests it moved some heavy elements' by next to nothing, and Bi's in Bi₂Se₃ by over half.", "Any hyperfine field from the 4f moments of Er is left out.", "The remaining notes are on the crystal's structure and ground state.", "Er is calculated as trivalent, with its 4f electrons held in the core, so their moment and levels are left out. Its PAW file is pslibrary's, regenerated with an added f projector that was set by agreement with VASP.", "In our tests against measurement, r²SCAN bound U₂N₃ too strongly, by 0.12 to 0.15 eV per atom, though it had UN's formation energy right.", "The gap in r²SCAN is typically 20 to 30% too narrow, by our tests.", "With spin–orbit coupling a gap in r²SCAN is usually too narrow, so it needn't be nearer the real one than the gap without.", "The ground state's values with spin–orbit coupling are our DFT code's without it, plus the changes that VASP finds in r²SCAN, since our DFT code can't add it with our PAW files that hold 4f electrons in the core."], "caution": "Some of these results are doubtful; see the notes after them.", "values": {"sites": {"Ca1": {"Vzz_1e21_V_per_m2": -3.23, "asymmetry": 0.95, "isotope": "43Ca", "quadrupole_coupling_size_MHz": 3.19, "highest_NQR_line_MHz": 0.617}, "Ca2": {"Vzz_1e21_V_per_m2": -2.31, "asymmetry": 0.03, "isotope": "43Ca", "quadrupole_coupling_size_MHz": 2.28, "highest_NQR_line_MHz": 0.488}, "Er": {"Vzz_1e21_V_per_m2": null}, "U": {"Vzz_1e21_V_per_m2": 18.0, "asymmetry": 0.06, "Vzz_axis": "at 55° to its shortest bond (to N)"}, "N1": {"Vzz_1e21_V_per_m2": -0.47, "asymmetry": 0.38, "isotope": "14N", "quadrupole_coupling_size_MHz": 0.231, "highest_NQR_line_MHz": 0.195}, "N2": {"Vzz_1e21_V_per_m2": -0.47, "asymmetry": 0.59, "isotope": "14N", "quadrupole_coupling_size_MHz": 0.231, "highest_NQR_line_MHz": 0.208}}}, "structure": {"cell": {"a": 5.953, "b": 10.316, "c": 6.003, "beta": 109.33}, "sites": [["Ca", "2a", 0, 0, 0], ["Ca", "4g", 0, 0.3323, 0], ["Er", "4h", 0, 0.1667, 0.5], ["U", "2d", 0, 0.5, 0.5], ["N", "4i", 0.2613, 0, 0.7146], ["N", "8j", 0.2296, 0.3435, 0.7196]], "relaxed_in": "r²SCAN", "starting_structure": "a calculated one from the Alexandria database"}, "ground_state": {"method": "r²SCAN", "program": "our DFT code", "energy_above_hull_meV_per_atom": 0, "magnetic_order_without_4f_moments": "none"}, "notes_on_the_results": {"notes": ["In 10²¹ V/m², Vzz comes out as +10.5 (asymmetry 0.02) at Er. That isn't given as a value, since the 4f electrons are frozen as a round shell, which leaves out their own gradient.", "Where the asymmetry is near 1, Vzz's sign and axis say little.", "The remaining notes are on the crystal's structure and ground state.", "The ground state's band edges weren't searched for again with spin–orbit coupling, so its gap with that may be too wide."]}, "run_times": {"this_property": ["Our DFT code, r²SCAN single point with electric field gradients (12 atoms, 240 k-points, 800 eV cutoff): 41 s on 4 vCPUs (Intel Xeon)."]}}